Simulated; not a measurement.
{"formula": "Zn2Fe2OTe3", "space_group": "P-4m2", "property": "surface energy and band edges", "of": {"face": "(0 0 1)", "terminations": ["half a plane of Te, with Fe at 1.67 Å, Te at 3.35 Å and Fe at 5.04 Å beneath it as cut", "half a plane of Te, with Zn at 1.69 Å beneath it as cut"]}, "method": {"name": "r²SCAN on a slab, with HSE06 for the band edges that are marked so", "program": "dft", "known_error": "Magnets with a gap are untested, and on ten faces of other crystals ionisation energies were on average 0.8 eV too low in r²SCAN and 0.4 eV off in HSE06, and up to 1.7 and 1.1 too low."}, "notes": ["The slab was started in the crystal's magnetic order, and no other was tried at the face.", "The moments are sizes, for each element's outermost atoms, however deep those lie. Each is within a sphere whose radius is about 0.4 of its atom's shortest bond, so a change in that bond at the face changes the value by that alone.", "The cut leaves half of one plane on each side, and a face that ends in a whole plane can have very different values.", "The cut breaks 6.3 Fe–Te (2.60 Å) and 6.3 Zn–Te (2.61 Å) bonds per nm², for the two new faces together.", "The slab's two sides differ, so its energy and stress are their means, and any pair of numbers is in the order of the terminations.", "The slab's atoms weren't shaken in DFT, so any distortion that orders the orbitals at the face may have been missed. In our tests with a U on six faces whose ions have a choice of orbitals, shaking lowered two surface energies, by 12 and 23%.", "The slab is bare and stoichiometric. A learned potential (PET-OMat) chose its cut and starting positions, from which r²SCAN relaxed it, with its middle held. A reconstruction may have been missed.", "The values leave out spin–orbit coupling.", "The remaining notes are on the crystal's structure and ground state.", "r²SCAN can choose the wrong magnetic order, or give one to a crystal that really has none."], "caution": "Some of these results are doubtful; see the notes after them.", "values": {"mean_surface_energy_J_per_m2": 0.44, "ionisation_energy_eV": [5.56, 4.64], "electron_affinity_eV": [5.26, 4.34], "ionisation_energy_hse06_eV": [6.34, 5.23], "electron_affinity_hse06_eV": [4.97, 3.86], "mean_tensile_surface_stress_averaged_over_directions_N_per_m": -1.7, "outer_atoms_move_out_from_slab_middle_A": [{"Te": 0.3}, {"Te": 0.01}], "moment_within_spheres_of_topmost_atoms_μB": [{"Fe": 3.25}, {"Fe": 3.19}], "their_moment_within_spheres_in_the_crystal_μB": [{"Fe": 3.19}, {"Fe": 3.19}]}, "structure": {"cell": {"a": 3.979, "c": 11.568}, "sites": [["Zn", "2g", 0, 0.5, 0.064], ["Fe", "2g", 0, 0.5, 0.6454], ["O", "1a", 0, 0, 0], ["Te", "1d", 0, 0, 0.5], ["Te", "2f", 0.5, 0.5, 0.21]], "relaxed_in": "r²SCAN", "starting_structure": "a calculated one, made by putting other elements into a structure from the Materials Project or the Crystallography Open Database and relaxing it with the learned potential PET-OMat", "slab": {"atoms": 32, "thickness_A": 23.1, "surface_cell": {"a": 5.62, "b": 5.63, "gamma": 90.0}}}, "ground_state": {"method": "r²SCAN", "program": "dft", "energy_above_hull_meV_per_atom": 330, "magnetic_order": "antiferromagnetic"}, "notes_on_the_results": {"notes": ["Relaxing forms new Fe–Fe bonds of 2.72 Å.", "It moves Zn atoms by up to 1.6 Å, so the values are of a face that has rearranged, and may no longer end as it was cut.", "The surface energy isn't converged with thickness, or else the two slabs' spins or orbitals are in different states: a thinner slab gives 0.62 J/m².", "The surface stress isn't converged with thickness: a thinner slab gives -0.6 N/m.", "The remaining notes are on the crystal's structure and ground state.", "Without a U, the gap in r²SCAN of a compound with moments on an open d shell can be several times too narrow."]}, "run_times": {"this_property": ["The learned potential PET-OMat, first guess at the structure, which DFT may not use (16 atoms): 8 s on 4 vCPUs (Intel Xeon).", "The learned potential PET-OMat, screening and relaxations of candidate slabs, 5 runs: from 86 s (at most 96 atoms, 1 face) to 5.6 min (at most 96 atoms, 11 faces) on 16 vCPUs (AMD EPYC), summing to 12 min.", "r²SCAN relaxation in a fixed cell, 5 runs (spin-polarised, cell with vacuum): from 4.0 min (48 atoms, 6 k-points, 18 steps) to 31 min (80 atoms, 6 k-points, 19 steps) on 16 vCPUs, summing to 73 min.", "r²SCAN relaxation in a fixed cell (16 atoms, 16 k-points, spin-polarised, cell with vacuum, 9 steps): 5.5 min on 4 vCPUs (Intel Xeon Platinum 8488C).", "r²SCAN single point, 10 runs (spin-polarised): from 68 s (16 atoms, 600 k-points) to 20 min (80 atoms, 35 k-points, cell with vacuum) on 16 vCPUs, summing to 78 min.", "r²SCAN single point, 5 runs (16 atoms, spin-polarised): from 38 s (75 k-points) to 3.8 min (25 k-points, cell with vacuum) on 4 vCPUs, summing to 10 min.", "r²SCAN single point (48 atoms, 12 k-points, spin-polarised, cell with vacuum): 13 s on one H100 GPU.", "r²SCAN single point with band energies, 4 runs (spin-polarised): from 30 s (16 atoms, 75 k-points, bands at 1 k-point) to 23 min (80 atoms, 12 k-points, bands at 17 k-points, cell with vacuum) on 16 vCPUs (Intel Xeon), summing to 45 min.", "r²SCAN single point with band energies (16 atoms, 18 k-points, bands at 1 k-point, spin-polarised): 13 s on 4 vCPUs (AMD EPYC).", "HSE06 single point with band energies (16 atoms, 18 k-points, bands at 3 k-points, spin-polarised): 96 s on 16 vCPUs (Intel Xeon).", "HSE06 single point (16 atoms, 9 k-points, spin-polarised, cell with vacuum): 4.0 min on 16 vCPUs (Intel Xeon).", "Together these used 58 vCPU-hours and 13 s of an H100.", "These runs were for 3 cuts of its faces together."]}}